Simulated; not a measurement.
{"material": "monolayer Bi₂Se₃ on Sc(0001)", "family": "contacts to monolayer semiconductors", "design": {"channel": "Bi2Se3", "contact": "Sc", "face": null}, "system": "monolayer Bi₂Se₃ on Sc(0001)", "channel": "Bi₂Se₃", "contact": "Sc", "contact_structure": "hcp", "contact_face": "(0001)", "method": "One unstrained sheet on a slab of the contact, relaxed in r²SCAN+rVV10 by our DFT code, with 0.1 eV of Gaussian smearing, from a structure that the learned potential PET-MAD had chosen and relaxed. The Fermi level and the electrostatic potential are from r²SCAN+rVV10 single points in our DFT code. The work of separation is from r²SCAN+rVV10 single points on the whole and its two parts, in our DFT code. The free sheet's HSE06 band edges, from our DFT code, with spin–orbit shifts from HSE06 runs with and without the coupling in our DFT code, are placed by the electrostatic potential at the sheet's innermost atoms. The values are the cells' weighted mean. The check against measurements used spin–orbit shifts from r²SCAN+rVV10 in VASP, and wasn't repeated with the shifts that are used here.", "check_against_measurements": {"summary": "Against published spectra of 18 monolayers on clean conductors (such as those of Bruix et al.), hole barriers were 0.20 eV off (root mean square, and 0.64 at worst), and the change from one channel to another 0.13 eV off, while three monolayer transistors' electron barriers (Xing et al. and Liu et al.) were 0.16 to 0.63 eV under the calculated ones. The change from one contact to another is much less sure: in those spectra it was 0.23 eV off, no better than predicting no change (0.20), and in devices, mostly of thicker flakes that were calculated as one sheet, it was 0.34 eV off against 0.42, a gain that rests on one laboratory's series, with only 5 of 14 large calculated changes measured at half their size or more. One more measured contact gave no result, as its relaxation didn't settle. A later comparison, with one spectrum each of MoSSe, WSSe, PtTe₂, phosphorene, arsenene and PbI₂ (such as that of Sakano et al.), was worse: their hole barriers were 0.38 eV off (0.73 for phosphorene), and a change of channel 0.41 eV, against 0.73 for predicting none. Beyond those, only the dichalcogenides of Mo and W, PtSe₂, InSe and GaSe were compared. The other properties, the metallic compounds and most of the other contacts weren't.", "properties": {"electron barrier": {"bar": "missed, with an error of 0.23 eV in a change of contact in spectra, against 0.20 for predicting no change, though it met the bar in devices and, over all the spectra, for a change of channel", "least_change_taken_as_resolved": "0.45 eV"}, "hole barrier": {"bar": "missed, with an error of 0.23 eV in a change of contact in spectra, against 0.20 for predicting no change, though it met the bar in devices and, over all the spectra, for a change of channel", "least_change_taken_as_resolved": "0.45 eV"}}, "failed": {"a barrier's change between two contacts, against spectra": "an error in a change of 0.23 eV, against a bar of 0.40 and 0.20 for predicting no change, though it beat that against devices"}}, "limits": "This is an ideal, clean and static contact to an undoped sheet, unlike a metal that is evaporated straight onto one. The free sheet's edges are moved rigidly, which leaves out the contact's screening of the gap and the mixing of their states. Barriers read from transistors can be far lower. Only pure Fe, Co and Ni have spin, and no charge density wave is looked for, though a contact's free top layer can relax into one. The sheet can shift one thin slab's work function by up to about 0.3 eV.", "caution": "Some of these results are doubtful; see the notes after them.", "definitions": "The electron barrier is the sheet's conduction edge less the Fermi level, and the hole barrier the Fermi level less its valence edge. The spacing is between the two facing planes of atoms. The work of separation parts the two without letting either relax.", "free_sheet": {"structure": "quintuple layer", "lattice_A": [4.129, 4.129], "ionisation_energy_eV": 6.283, "electron_affinity_eV": 5.511}, "values": {"electron_barrier_eV": -0.528, "hole_barrier_eV": 1.3, "work_function_of_slab_underside_eV": 3.746, "vacuum_level_change_on_adding_sheet_eV": 1.348, "rigid_work_of_separation_J_per_m2": 5.77, "spacing_between_outer_planes_A": 1.786}, "cells": [{"contact_thickness": "4 planes", "contact_strains": [-0.0113, -0.0113], "area_A2": 177.22, "weight": 0.5, "values": {"electron_barrier_eV": -0.435, "hole_barrier_eV": 1.207, "work_function_of_slab_underside_eV": 3.728, "vacuum_level_change_on_adding_sheet_eV": 1.447, "rigid_work_of_separation_J_per_m2": 6.001, "spacing_between_outer_planes_A": 1.765}, "largest_force_eV_per_A": 0.026, "structure_from_learned_potential": {"cell_A": [[0.0, 14.305, 0.0], [-12.388, -7.152, 0.0], [0.0, 0.0, 32.478]], "symbols": ["Bi", "Bi", "Se", "Se", "Se", "Bi", "Bi", "Se", "Se", "Se", "Bi", "Bi", "Se", "Se", "Se", "Bi", "Bi", "Se", "Se", "Se", "Bi", "Bi", "Se", "Se", "Se", "Bi", "Bi", "Se", "Se", "Se", "Bi", "Bi", "Se", "Se", "Se", "Bi", "Bi", "Se", "Se", "Se", "Bi", "Bi", "Se", "Se", "Se", "Bi", "Bi", "Se", "Se", "Se", "Bi", "Bi", "Se", "Se", "Se", "Bi", "Bi", "Se", "Se", "Se", "Sc", "Sc", "Sc", "Sc", "Sc", "Sc", "Sc", "Sc", "Sc", "Sc", "Sc", "Sc", "Sc", "Sc", "Sc", "Sc", "Sc", "Sc", "Sc", "Sc", "Sc", "Sc", "Sc", "Sc", "Sc", "Sc", "Sc", "Sc", "Sc", "Sc", "Sc", "Sc", "Sc", "Sc", "Sc", "Sc", "Sc", "Sc", "Sc", "Sc", "Sc", "Sc", "Sc", "Sc", "Sc", "Sc", "Sc", "Sc", "Sc", "Sc", "Sc", "Sc", "Sc", "Sc", "Sc", "Sc", "Sc", "Sc", "Sc", "Sc", "Sc", "Sc", "Sc", "Sc", "Sc", "Sc", "Sc", "Sc", "Sc", "Sc", "Sc", "Sc", "Sc", "Sc", "Sc", "Sc"], "positions_A": [[-13.92, 4.557, 23.808], [-11.137, 5.415, 20.054], [-13.939, 6.982, 21.633], [-13.536, 2.85, 16.685], [-11.79, 5.806, 25.296], [-9.792, 4.588, 23.711], [-5.961, 6.75, 19.602], [-9.686, 6.876, 21.751], [-9.387, 3.38, 16.412], [-7.709, 5.614, 25.478], [-11.819, 8.094, 23.631], [-9.073, 11.045, 19.558], [-11.937, 10.53, 21.669], [-11.13, 6.783, 16.656], [-9.931, 9.241, 25.424], [-13.934, 11.636, 23.677], [-11.608, 13.672, 19.354], [-14.051, 14.196, 21.862], [-13.19, 10.904, 16.647], [-11.904, 12.911, 25.324], [-7.716, 8.078, 23.97], [-6.2, 10.295, 19.416], [-7.687, 10.347, 21.97], [-7.393, 7.176, 16.592], [-5.747, 9.308, 25.456], [-9.778, 11.614, 23.91], [-8.597, 14.128, 19.631], [-9.93, 13.982, 22.019], [-9.462, 10.948, 16.58], [-7.806, 12.773, 25.425], [-11.899, 15.294, 23.887], [-9.08, 17.527, 19.365], [-11.834, 17.75, 21.835], [-11.45, 14.108, 16.555], [-9.794, 16.447, 25.362], [-3.618, 8.072, 23.914], [-1.257, 8.807, 19.675], [-3.555, 10.518, 21.897], [-3.517, 7.036, 16.473], [-1.497, 9.464, 25.428], [-5.662, 11.668, 23.806], [-4.219, 12.503, 20.174], [-5.717, 13.996, 21.796], [-5.785, 11.096, 16.595], [-3.597, 12.918, 25.362], [-7.818, 15.191, 23.891], [-6.11, 17.964, 19.609], [-7.669, 17.534, 21.931], [-7.253, 14.742, 16.651], [-5.659, 16.249, 25.433], [-3.646, 15.212, 23.708], [-1.579, 16.531, 20.361], [-3.589, 17.671, 21.753], [-3.032, 15.14, 16.62], [-1.521, 16.464, 25.2], [-5.695, 18.751, 24.024], [-2.914, 20.602, 19.266], [-5.646, 21.137, 22.27], [-5.372, 18.259, 16.633], [-3.532, 20.018, 25.413], [-11.284, -4.076, 14.877], [-7.7, -3.94, 14.815], [-9.719, -1.247, 14.87], [-11.583, 1.828, 15.003], [-6.485, -1.122, 14.779], [-8.407, 1.724, 14.682], [-10.606, 4.864, 14.749], [-3.316, -0.502, 14.516], [-5.275, 1.815, 15.251], [-7.327, 4.886, 15.126], [-9.301, 7.618, 14.897], [-0.305, 0.176, 14.746], [-2.163, 2.625, 14.801], [-3.983, 5.171, 14.746], [-5.626, 7.867, 14.864], [-0.674, 5.687, 14.877], [-2.31, 8.438, 14.732], [-4.395, 10.804, 14.543], [-1.256, 11.385, 14.573], [-11.302, -2.259, 12.168], [-8.042, -1.882, 12.168], [-9.998, 0.753, 12.168], [-11.954, 3.388, 12.168], [-6.738, 1.129, 12.168], [-8.694, 3.764, 12.168], [-10.65, 6.4, 12.168], [-3.477, 1.506, 12.168], [-5.434, 4.141, 12.168], [-7.39, 6.776, 12.168], [-9.346, -4.894, 12.168], [-0.217, 1.882, 12.168], [-2.173, 4.517, 12.168], [-4.13, 7.152, 12.168], [-6.086, 9.788, 12.168], [-0.869, 7.529, 12.168], [-2.825, 10.164, 12.168], [-4.782, -1.506, 12.168], [-1.521, 13.176, 12.168], [-11.084, -4.141, 9.551], [-7.824, -3.764, 9.551], [-9.78, -1.129, 9.551], [-11.736, 1.506, 9.551], [-6.52, -0.753, 9.551], [-8.476, 1.882, 9.551], [-10.432, 4.517, 9.551], [-3.26, -0.376, 9.551], [-5.216, 2.259, 9.551], [-7.172, 4.894, 9.551], [-9.128, 7.529, 9.551], [0.0, 0.0, 9.551], [-1.956, 2.635, 9.551], [-3.912, 5.27, 9.551], [-5.868, 7.905, 9.551], [-0.652, 5.647, 9.551], [-2.608, 8.282, 9.551], [-4.564, 10.917, 9.551], [-1.304, 11.293, 9.551], [-11.302, -2.259, 7.0], [-8.042, -1.882, 7.0], [-9.998, 0.753, 7.0], [-11.954, 3.388, 7.0], [-6.738, 1.129, 7.0], [-8.694, 3.764, 7.0], [-10.65, 6.4, 7.0], [-3.477, 1.506, 7.0], [-5.434, 4.141, 7.0], [-7.39, 6.776, 7.0], [-9.346, -4.894, 7.0], [-0.217, 1.882, 7.0], [-2.173, 4.517, 7.0], [-4.13, 7.152, 7.0], [-6.086, 9.788, 7.0], [-0.869, 7.529, 7.0], [-2.825, 10.164, 7.0], [-4.782, -1.506, 7.0], [-1.521, 13.176, 7.0]]}, "structure_after_dft": {"cell_A": [[0.0, 14.305, 0.0], [-12.388, -7.152, 0.0], [0.0, 0.0, 32.478]], "symbols": ["Bi", "Bi", "Se", "Se", "Se", "Bi", "Bi", "Se", "Se", "Se", "Bi", "Bi", "Se", "Se", "Se", "Bi", "Bi", "Se", "Se", "Se", "Bi", "Bi", "Se", "Se", "Se", "Bi", "Bi", "Se", "Se", "Se", "Bi", "Bi", "Se", "Se", "Se", "Bi", "Bi", "Se", "Se", "Se", "Bi", "Bi", "Se", "Se", "Se", "Bi", "Bi", "Se", "Se", "Se", "Bi", "Bi", "Se", "Se", "Se", "Bi", "Bi", "Se", "Se", "Se", "Sc", "Sc", "Sc", "Sc", "Sc", "Sc", "Sc", "Sc", "Sc", "Sc", "Sc", "Sc", "Sc", "Sc", "Sc", "Sc", "Sc", "Sc", "Sc", "Sc", "Sc", "Sc", "Sc", "Sc", "Sc", "Sc", "Sc", "Sc", "Sc", "Sc", "Sc", "Sc", "Sc", "Sc", "Sc", "Sc", "Sc", "Sc", "Sc", "Sc", "Sc", "Sc", "Sc", "Sc", "Sc", "Sc", "Sc", "Sc", "Sc", "Sc", "Sc", "Sc", "Sc", "Sc", "Sc", "Sc", "Sc", "Sc", "Sc", "Sc", "Sc", "Sc", "Sc", "Sc", "Sc", "Sc", "Sc", "Sc", "Sc", "Sc", "Sc", "Sc", "Sc", "Sc", "Sc", "Sc"], "positions_A": [[-13.8, 4.757, 23.66], [-11.046, 5.543, 20.036], [-13.808, 7.205, 21.524], [-13.43, 2.725, 16.716], [-11.748, 5.957, 25.245], [-9.691, 4.75, 23.725], [-6.575, 6.932, 19.589], [-9.536, 7.046, 21.679], [-9.346, 3.337, 16.442], [-7.615, 5.816, 25.38], [-11.678, 8.294, 23.63], [-9.213, 10.821, 19.557], [-11.773, 10.752, 21.773], [-11.273, 6.465, 16.739], [-9.771, 9.374, 25.377], [-13.801, 11.841, 23.739], [-12.395, 13.439, 19.272], [-13.727, 14.29, 21.836], [-13.84, 11.511, 16.455], [-11.78, 13.126, 25.336], [-7.553, 8.252, 23.818], [-6.24, 10.47, 19.415], [-7.661, 10.611, 21.972], [-7.518, 6.989, 16.596], [-5.534, 9.488, 25.316], [-9.648, 11.83, 23.945], [-9.401, 13.941, 19.513], [-9.584, 14.216, 22.182], [-9.655, 10.361, 16.55], [-7.595, 12.978, 25.433], [-11.713, 15.443, 23.749], [-9.139, 17.506, 19.346], [-11.761, 17.85, 21.763], [-11.094, 14.042, 16.65], [-9.634, 16.67, 25.352], [-3.443, 8.321, 23.831], [-1.536, 8.895, 19.622], [-3.512, 10.765, 21.754], [-3.934, 7.608, 16.515], [-1.405, 9.661, 25.292], [-5.538, 11.936, 23.729], [-4.263, 12.756, 20.08], [-5.673, 14.255, 21.758], [-6.005, 11.154, 16.592], [-3.477, 13.137, 25.233], [-7.58, 15.448, 23.942], [-6.21, 18.159, 19.568], [-7.605, 17.739, 21.97], [-6.905, 14.876, 16.727], [-5.372, 16.59, 25.396], [-3.505, 15.466, 23.612], [-1.405, 16.783, 20.357], [-3.433, 17.922, 21.698], [-2.692, 15.153, 16.604], [-1.386, 16.614, 25.193], [-5.586, 19.005, 23.873], [-3.564, 20.926, 19.096], [-5.489, 21.378, 22.107], [-5.309, 18.359, 16.617], [-3.446, 20.292, 25.336], [-11.579, -3.92, 14.834], [-7.764, -3.882, 14.706], [-9.691, -1.399, 14.757], [-11.493, 1.797, 15.075], [-6.498, -1.115, 14.84], [-8.342, 1.626, 14.734], [-10.589, 4.825, 14.705], [-3.362, -0.523, 14.569], [-5.186, 1.901, 15.212], [-7.31, 4.808, 15.076], [-9.532, 7.812, 15.265], [-0.418, 0.176, 14.891], [-2.189, 2.606, 14.666], [-3.687, 5.39, 15.075], [-5.876, 7.858, 14.739], [-0.402, 5.956, 14.72], [-2.284, 8.466, 14.738], [-4.443, 10.724, 14.623], [-1.264, 11.386, 14.641], [-11.302, -2.259, 12.191], [-8.042, -1.882, 12.191], [-9.998, 0.753, 12.191], [-11.954, 3.388, 12.191], [-6.738, 1.129, 12.191], [-8.694, 3.764, 12.191], [-10.65, 6.4, 12.191], [-3.477, 1.506, 12.191], [-5.434, 4.141, 12.191], [-7.39, 6.776, 12.191], [-9.346, -4.894, 12.191], [-0.217, 1.882, 12.191], [-2.173, 4.517, 12.191], [-4.13, 7.152, 12.191], [-6.086, 9.788, 12.191], [-0.869, 7.529, 12.191], [-2.825, 10.164, 12.191], [-4.782, -1.506, 12.191], [-1.521, 13.176, 12.191], [-11.084, -4.141, 9.578], [-7.824, -3.764, 9.578], [-9.78, -1.129, 9.578], [-11.736, 1.506, 9.578], [-6.52, -0.753, 9.578], [-8.476, 1.882, 9.578], [-10.432, 4.517, 9.578], [-3.26, -0.376, 9.578], [-5.216, 2.259, 9.578], [-7.172, 4.894, 9.578], [-9.128, 7.529, 9.578], [0.0, 0.0, 9.578], [-1.956, 2.635, 9.578], [-3.912, 5.27, 9.578], [-5.868, 7.905, 9.578], [-0.652, 5.647, 9.578], [-2.608, 8.282, 9.578], [-4.564, 10.917, 9.578], [-1.304, 11.293, 9.578], [-11.302, -2.259, 7.029], [-8.042, -1.882, 7.029], [-9.998, 0.753, 7.029], [-11.954, 3.388, 7.029], [-6.738, 1.129, 7.029], [-8.694, 3.764, 7.029], [-10.65, 6.4, 7.029], [-3.477, 1.506, 7.029], [-5.434, 4.141, 7.029], [-7.39, 6.776, 7.029], [-9.346, -4.894, 7.029], [-0.217, 1.882, 7.029], [-2.173, 4.517, 7.029], [-4.13, 7.152, 7.029], [-6.086, 9.788, 7.029], [-0.869, 7.529, 7.029], [-2.825, 10.164, 7.029], [-4.782, -1.506, 7.029], [-1.521, 13.176, 7.029]]}}, {"contact_thickness": "5 planes", "contact_strains": [-0.0113, -0.0113], "area_A2": 177.22, "weight": 0.5, "values": {"electron_barrier_eV": -0.621, "hole_barrier_eV": 1.393, "work_function_of_slab_underside_eV": 3.765, "vacuum_level_change_on_adding_sheet_eV": 1.25, "rigid_work_of_separation_J_per_m2": 5.539, "spacing_between_outer_planes_A": 1.806}, "largest_force_eV_per_A": 0.035, "structure_from_learned_potential": {"cell_A": [[0.0, 14.305, 0.0], [-12.388, -7.152, 0.0], [0.0, 0.0, 34.801]], "symbols": ["Bi", "Bi", "Se", "Se", "Se", "Bi", "Bi", "Se", "Se", "Se", "Bi", "Bi", "Se", "Se", "Se", "Bi", "Bi", "Se", "Se", "Se", "Bi", "Bi", "Se", "Se", "Se", "Bi", "Bi", "Se", "Se", "Se", "Bi", "Bi", "Se", "Se", "Se", "Bi", "Bi", "Se", "Se", "Se", "Bi", "Bi", "Se", "Se", "Se", "Bi", "Bi", "Se", "Se", "Se", "Bi", "Bi", "Se", "Se", "Se", "Bi", "Bi", "Se", "Se", "Se", "Sc", "Sc", "Sc", "Sc", "Sc", "Sc", "Sc", "Sc", "Sc", "Sc", "Sc", "Sc", "Sc", "Sc", "Sc", "Sc", "Sc", "Sc", "Sc", "Sc", "Sc", "Sc", "Sc", "Sc", "Sc", "Sc", "Sc", "Sc", "Sc", "Sc", "Sc", "Sc", "Sc", "Sc", "Sc", "Sc", "Sc", "Sc", "Sc", "Sc", "Sc", "Sc", "Sc", "Sc", "Sc", "Sc", "Sc", "Sc", "Sc", "Sc", "Sc", "Sc", "Sc", "Sc", "Sc", "Sc", "Sc", "Sc", "Sc", "Sc", "Sc", "Sc", "Sc", "Sc", "Sc", "Sc", "Sc", "Sc", "Sc", "Sc", "Sc", "Sc", "Sc", "Sc", "Sc", "Sc", "Sc", "Sc", "Sc", "Sc", "Sc", "Sc", "Sc", "Sc", "Sc", "Sc", "Sc", "Sc", "Sc", "Sc", "Sc", "Sc", "Sc", "Sc", "Sc"], "positions_A": [[-15.618, 4.068, 26.13], [-14.083, 3.964, 21.623], [-15.758, 6.599, 23.866], [-15.163, 3.798, 18.997], [-13.507, 5.228, 27.628], [-11.534, 4.069, 26.071], [-9.644, 5.409, 22.402], [-11.527, 6.339, 24.021], [-10.529, 3.072, 19.407], [-9.296, 5.38, 27.613], [-13.618, 7.673, 26.019], [-10.806, 7.367, 19.786], [-13.806, 10.038, 24.084], [-13.712, 7.684, 19.406], [-11.604, 8.784, 27.534], [-15.676, 11.249, 26.12], [-11.576, 11.95, 21.806], [-15.781, 13.526, 24.462], [-14.805, 11.23, 19.356], [-13.673, 12.28, 27.65], [-9.479, 7.657, 25.917], [-6.56, 8.287, 22.002], [-9.469, 10.043, 24.094], [-7.914, 6.811, 19.405], [-7.571, 9.03, 27.583], [-11.523, 11.199, 25.991], [-8.594, 11.726, 22.061], [-11.618, 13.727, 24.362], [-10.814, 11.592, 19.076], [-9.522, 12.448, 27.508], [-13.621, 14.793, 26.196], [-11.612, 14.918, 21.734], [-13.525, 17.248, 24.409], [-13.065, 14.682, 19.098], [-11.492, 15.982, 27.716], [-5.336, 7.657, 26.201], [-2.185, 8.209, 22.296], [-5.261, 10.013, 23.949], [-4.391, 7.101, 18.945], [-3.435, 8.987, 27.717], [-7.451, 11.208, 25.953], [-4.552, 11.98, 22.083], [-7.606, 13.72, 23.729], [-6.45, 10.506, 19.303], [-5.436, 12.545, 27.587], [-9.552, 14.853, 26.067], [-7.424, 15.998, 22.071], [-9.288, 17.231, 23.737], [-8.471, 14.207, 19.439], [-7.343, 16.119, 27.669], [-5.384, 14.802, 26.078], [-3.125, 16.051, 22.3], [-5.337, 17.202, 23.412], [-4.867, 14.47, 19.506], [-3.285, 15.758, 27.608], [-7.323, 18.45, 26.217], [-4.38, 20.5, 21.611], [-7.498, 20.777, 23.903], [-6.596, 17.689, 19.411], [-5.375, 19.694, 27.801], [-11.185, -4.505, 17.343], [-8.217, -3.572, 17.44], [-9.843, -0.952, 17.381], [-11.589, 1.662, 17.415], [-6.575, -0.765, 17.665], [-8.418, 2.057, 17.885], [-10.301, 4.719, 17.478], [-3.144, -0.627, 17.726], [-5.181, 2.124, 17.602], [-7.064, 5.063, 17.487], [-9.192, 7.553, 17.218], [0.026, -0.091, 17.232], [-1.966, 2.372, 17.461], [-3.845, 5.105, 17.399], [-6.252, 8.234, 17.662], [-0.663, 5.36, 17.707], [-2.606, 8.46, 17.59], [-4.755, 10.945, 17.32], [-1.024, 11.319, 17.205], [-11.302, -2.259, 14.84], [-8.042, -1.882, 14.84], [-9.998, 0.753, 14.84], [-11.954, 3.388, 14.84], [-6.738, 1.129, 14.84], [-8.694, 3.764, 14.84], [-10.65, 6.4, 14.84], [-3.477, 1.506, 14.84], [-5.434, 4.141, 14.84], [-7.39, 6.776, 14.84], [-9.346, -4.894, 14.84], [-0.217, 1.882, 14.84], [-2.173, 4.517, 14.84], [-4.13, 7.152, 14.84], [-6.086, 9.788, 14.84], [-0.869, 7.529, 14.84], [-2.825, 10.164, 14.84], [-4.782, -1.506, 14.84], [-1.521, 13.176, 14.84], [-11.084, -4.141, 12.197], [-7.824, -3.764, 12.197], [-9.78, -1.129, 12.197], [-11.736, 1.506, 12.197], [-6.52, -0.753, 12.197], [-8.476, 1.882, 12.197], [-10.432, 4.517, 12.197], [-3.26, -0.376, 12.197], [-5.216, 2.259, 12.197], [-7.172, 4.894, 12.197], [-9.128, 7.529, 12.197], [0.0, 0.0, 12.197], [-1.956, 2.635, 12.197], [-3.912, 5.27, 12.197], [-5.868, 7.905, 12.197], [-0.652, 5.647, 12.197], [-2.608, 8.282, 12.197], [-4.564, 10.917, 12.197], [-1.304, 11.293, 12.197], [-11.302, -2.259, 9.556], [-8.042, -1.882, 9.556], [-9.998, 0.753, 9.556], [-11.954, 3.388, 9.556], [-6.738, 1.129, 9.556], [-8.694, 3.764, 9.556], [-10.65, 6.4, 9.556], [-3.477, 1.506, 9.556], [-5.434, 4.141, 9.556], [-7.39, 6.776, 9.556], [-9.346, -4.894, 9.556], [-0.217, 1.882, 9.556], [-2.173, 4.517, 9.556], [-4.13, 7.152, 9.556], [-6.086, 9.788, 9.556], [-0.869, 7.529, 9.556], [-2.825, 10.164, 9.556], [-4.782, -1.506, 9.556], [-1.521, 13.176, 9.556], [-11.084, -4.141, 7.0], [-7.824, -3.764, 7.0], [-9.78, -1.129, 7.0], [-11.736, 1.506, 7.0], [-6.52, -0.753, 7.0], [-8.476, 1.882, 7.0], [-10.432, 4.517, 7.0], [-3.26, -0.376, 7.0], [-5.216, 2.259, 7.0], [-7.172, 4.894, 7.0], [-9.128, 7.529, 7.0], [0.0, 0.0, 7.0], [-1.956, 2.635, 7.0], [-3.912, 5.27, 7.0], [-5.868, 7.905, 7.0], [-0.652, 5.647, 7.0], [-2.608, 8.282, 7.0], [-4.564, 10.917, 7.0], [-1.304, 11.293, 7.0]]}, "structure_after_dft": {"cell_A": [[0.0, 14.305, 0.0], [-12.388, -7.152, 0.0], [0.0, 0.0, 34.801]], "symbols": ["Bi", "Bi", "Se", "Se", "Se", "Bi", "Bi", "Se", "Se", "Se", "Bi", "Bi", "Se", "Se", "Se", "Bi", "Bi", "Se", "Se", "Se", "Bi", "Bi", "Se", "Se", "Se", "Bi", "Bi", "Se", "Se", "Se", "Bi", "Bi", "Se", "Se", "Se", "Bi", "Bi", "Se", "Se", "Se", "Bi", "Bi", "Se", "Se", "Se", "Bi", "Bi", "Se", "Se", "Se", "Bi", "Bi", "Se", "Se", "Se", "Bi", "Bi", "Se", "Se", "Se", "Sc", "Sc", "Sc", "Sc", "Sc", "Sc", "Sc", "Sc", "Sc", "Sc", "Sc", "Sc", "Sc", "Sc", "Sc", "Sc", "Sc", "Sc", "Sc", "Sc", "Sc", "Sc", "Sc", "Sc", "Sc", "Sc", "Sc", "Sc", "Sc", "Sc", "Sc", "Sc", "Sc", "Sc", "Sc", "Sc", "Sc", "Sc", "Sc", "Sc", "Sc", "Sc", "Sc", "Sc", "Sc", "Sc", "Sc", "Sc", "Sc", "Sc", "Sc", "Sc", "Sc", "Sc", "Sc", "Sc", "Sc", "Sc", "Sc", "Sc", "Sc", "Sc", "Sc", "Sc", "Sc", "Sc", "Sc", "Sc", "Sc", "Sc", "Sc", "Sc", "Sc", "Sc", "Sc", "Sc", "Sc", "Sc", "Sc", "Sc", "Sc", "Sc", "Sc", "Sc", "Sc", "Sc", "Sc", "Sc", "Sc", "Sc", "Sc", "Sc", "Sc", "Sc", "Sc"], "positions_A": [[-15.779, 4.324, 26.096], [-14.135, 3.751, 21.831], [-15.842, 6.684, 23.777], [-15.217, 3.757, 19.046], [-13.941, 5.639, 27.589], [-11.647, 4.419, 26.091], [-9.157, 4.873, 22.259], [-11.634, 6.45, 24.153], [-10.497, 2.967, 19.407], [-9.35, 5.654, 27.628], [-13.604, 7.823, 25.761], [-10.861, 7.332, 19.811], [-13.786, 10.192, 23.777], [-13.741, 7.572, 19.423], [-11.634, 8.961, 27.342], [-15.708, 11.39, 25.806], [-11.489, 12.788, 21.802], [-15.697, 13.983, 24.271], [-14.745, 11.246, 19.383], [-13.698, 12.36, 27.492], [-9.554, 7.755, 25.76], [-6.764, 8.442, 21.914], [-9.566, 10.179, 23.896], [-7.961, 6.679, 19.438], [-7.573, 9.143, 27.459], [-11.595, 11.391, 25.832], [-8.584, 12.016, 22.088], [-11.631, 14.045, 24.363], [-10.83, 11.685, 19.143], [-9.614, 12.437, 27.48], [-13.649, 14.998, 26.291], [-10.84, 15.788, 21.946], [-13.622, 17.389, 24.521], [-13.171, 14.835, 19.176], [-11.546, 16.071, 27.771], [-5.409, 7.899, 26.139], [-1.904, 7.844, 21.967], [-5.469, 10.144, 23.779], [-4.389, 7.048, 18.929], [-3.528, 9.194, 27.694], [-7.563, 11.402, 25.807], [-4.594, 12.05, 21.98], [-7.678, 13.864, 23.822], [-6.447, 10.363, 19.398], [-5.617, 12.764, 27.457], [-9.564, 14.956, 26.181], [-7.73, 16.439, 21.739], [-9.62, 17.494, 24.416], [-8.358, 14.126, 19.356], [-7.376, 16.274, 27.669], [-5.499, 15.064, 25.92], [-3.429, 16.26, 22.364], [-5.44, 17.435, 23.694], [-4.855, 14.427, 19.42], [-3.448, 16.184, 27.354], [-7.458, 18.607, 26.201], [-4.52, 20.658, 21.718], [-7.487, 20.761, 23.821], [-6.471, 17.675, 19.323], [-5.28, 19.874, 27.576], [-11.172, -4.439, 17.381], [-8.17, -3.557, 17.505], [-9.797, -0.977, 17.343], [-11.604, 1.605, 17.392], [-6.538, -0.731, 17.504], [-8.363, 2.006, 17.798], [-10.306, 4.678, 17.511], [-3.129, -0.708, 17.717], [-5.147, 2.05, 17.498], [-7.114, 5.025, 17.415], [-9.229, 7.544, 17.262], [0.03, -0.082, 17.222], [-1.925, 2.339, 17.534], [-3.868, 5.041, 17.414], [-6.28, 8.17, 17.687], [-0.679, 5.469, 17.817], [-2.67, 8.45, 17.526], [-4.805, 10.904, 17.348], [-1.037, 11.273, 17.254], [-11.302, -2.259, 14.848], [-8.042, -1.882, 14.848], [-9.998, 0.753, 14.848], [-11.954, 3.388, 14.848], [-6.738, 1.129, 14.848], [-8.694, 3.764, 14.848], [-10.65, 6.4, 14.848], [-3.477, 1.506, 14.848], [-5.434, 4.141, 14.848], [-7.39, 6.776, 14.848], [-9.346, -4.894, 14.848], [-0.217, 1.882, 14.848], [-2.173, 4.517, 14.848], [-4.13, 7.152, 14.848], [-6.086, 9.788, 14.848], [-0.869, 7.529, 14.848], [-2.825, 10.164, 14.848], [-4.782, -1.506, 14.848], [-1.521, 13.176, 14.848], [-11.084, -4.141, 12.259], [-7.824, -3.764, 12.259], [-9.78, -1.129, 12.259], [-11.736, 1.506, 12.259], [-6.52, -0.753, 12.259], [-8.476, 1.882, 12.259], [-10.432, 4.517, 12.259], [-3.26, -0.376, 12.259], [-5.216, 2.259, 12.259], [-7.172, 4.894, 12.259], [-9.128, 7.529, 12.259], [0.0, 0.0, 12.259], [-1.956, 2.635, 12.259], [-3.912, 5.27, 12.259], [-5.868, 7.905, 12.259], [-0.652, 5.647, 12.259], [-2.608, 8.282, 12.259], [-4.564, 10.917, 12.259], [-1.304, 11.293, 12.259], [-11.302, -2.259, 9.629], [-8.042, -1.882, 9.629], [-9.998, 0.753, 9.629], [-11.954, 3.388, 9.629], [-6.738, 1.129, 9.629], [-8.694, 3.764, 9.629], [-10.65, 6.4, 9.629], [-3.477, 1.506, 9.629], [-5.434, 4.141, 9.629], [-7.39, 6.776, 9.629], [-9.346, -4.894, 9.629], [-0.217, 1.882, 9.629], [-2.173, 4.517, 9.629], [-4.13, 7.152, 9.629], [-6.086, 9.788, 9.629], [-0.869, 7.529, 9.629], [-2.825, 10.164, 9.629], [-4.782, -1.506, 9.629], [-1.521, 13.176, 9.629], [-11.084, -4.141, 7.071], [-7.824, -3.764, 7.071], [-9.78, -1.129, 7.071], [-11.736, 1.506, 7.071], [-6.52, -0.753, 7.071], [-8.476, 1.882, 7.071], [-10.432, 4.517, 7.071], [-3.26, -0.376, 7.071], [-5.216, 2.259, 7.071], [-7.172, 4.894, 7.071], [-9.128, 7.529, 7.071], [0.0, 0.0, 7.071], [-1.956, 2.635, 7.071], [-3.912, 5.27, 7.071], [-5.868, 7.905, 7.071], [-0.652, 5.647, 7.071], [-2.608, 8.282, 7.071], [-4.564, 10.917, 7.071], [-1.304, 11.293, 7.071]]}}], "notes_on_the_results": {"notes": ["in the first cell, the contact's top atoms have rearranged, by up to 0.64 Å over the learned potential's relaxation and DFT's, while the slab's underside was held flat, so the barriers and the step in the vacuum level include any change that this makes in the contact", "in the second cell, the contact's top atoms have rearranged, by up to 0.53 Å over the learned potential's relaxation and DFT's, while the slab's underside was held flat, so the barriers and the step in the vacuum level include any change that this makes in the contact", "in the second cell, the atoms of the sheet's lowest plane lie from 1.45 to 1.96 Å over the contact's top plane, and the barriers are means over places that differ by up to 0.79 eV", "in the slab's own method the sheet's conduction edge lies at −0.02 eV from the Fermi level, so with 0.1 eV of smearing electrons enter that band and hold the Fermi level there; the electron barrier uses HSE06's edge with its spin–orbit shift, which lies at −0.51 eV from that one", "a negative electron barrier means that there is none, and its size is overstated, by up to 0.51 eV, since in the slab's own method, which has no spin–orbit coupling, that band begins to fill so much later", "a bond in the sheet has changed by over 10%, so the barriers only say where the free sheet's edges would lie"]}, "run_times": ["starting structure from the learned potential PET-MAD, 2 runs (136 to 155 atoms): 150 to 206 s each on 16 vCPUs (AMD EPYC).", "r²SCAN+rVV10 relaxation in our DFT code, 4 runs (136 to 155 atoms): 2,820 to 5,783 s each on 60 vCPUs (AMD EPYC, Intel Xeon).", "r²SCAN+rVV10 single point in our DFT code, 2 runs (136 to 155 atoms): 408 to 520 s each on 60 vCPUs (AMD EPYC).", "r²SCAN+rVV10 single points on the whole and its two parts in our DFT code, 2 runs (136 to 155 atoms): 594 to 811 s each on 60 vCPUs (AMD EPYC, Intel Xeon).", "HSE06 run on the free sheet of Bi₂Se₃ for its spin–orbit shifts, without the coupling, started from r²SCAN, in our DFT code (5 atoms): 58 s on 16 vCPUs (Intel Xeon).", "HSE06 run on the free sheet of Bi₂Se₃ for its spin–orbit shifts, with the coupling, started from r²SCAN, in our DFT code (5 atoms): 725 s on 16 vCPUs (Intel Xeon)."]}